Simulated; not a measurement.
{"formula": "KC3O4N3", "space_group": "C2/m", "property": "point defect", "of": {"defect": "N vacancy", "site": ["N", "8j", 0.1105, 0.2586, 0.7871]}, "method": {"name": "r²SCAN supercell at one k-point, searched from several starting structures in PBEsol, corrected for its size, and set against HSE06's band edges", "program": "VASP 6.6.1, with our DFT code for the band edges and the permittivity, and pydefect 0.10.1 for the correction", "known_error": "Seven anion vacancies' levels were 0.6 eV from measured ones on average; formation energies were 0.5 eV off for Schottky and Frenkel pairs, nearly all in halides, and a like calculation of neutral oxygen vacancies was 0.8 eV off."}, "notes": ["Only the nearest neighbours are listed, so longer bonds may be left out.", "The remaining notes are on the crystal's structure and ground state.", "The gap in r²SCAN is typically 20 to 30% too narrow, by our tests."], "caution": "Some of these results are doubtful; see the notes after them.", "values": {"host_band_gap_eV": 1.61, "stable_charges": [0, -1], "transition_levels": [{"charges": "0/-1", "above_valence_band_eV": 1.26, "below_conduction_band_eV": 0.35}], "formation_energy_with_fermi_level_at_valence_band_top_eV": {"0": 0.88, "-1": 2.14}, "formation_energy_with_fermi_level_in_mid_gap_eV": 0.88, "growth_for_these_energies": {"chemical_potentials_from_elements_at_0_K_eV": {"N": 0.0}, "in_equilibrium_with": ["the phases into which the crystal would decompose, in its place"]}, "unpaired_electrons": {"0": 1, "-1": 0}, "capture_of_a_carrier": {"charge_before": -1, "captures": "hole", "zero_phonon_line_eV": 1.26, "relaxation_energy_eV": 0.45, "mean_phonon_energy_meV": 94, "huang_rhys_factor": null, "classical_barrier_to_nonradiative_capture_eV": 0.36, "emission_peak_if_radiative_eV": 0.81, "emission_width_at_300_K_eV": 0.5}}, "structure": {"cell": {"a": 11.751, "b": 9.658, "c": 5.267, "beta": 112.05}, "sites": [["K", "4i", 0.1654, 0, 0.3703], ["C", "4g", 0, 0.4262, 0], ["C", "8j", 0.081, 0.3893, 0.8661], ["O", "8j", 0.0534, 0.1553, 0.8117], ["O", "8j", 0.1917, 0.2518, 0.6901], ["N", "4i", 0.3708, 0, 0.2082], ["N", "8j", 0.1105, 0.2586, 0.7871]], "relaxed_in": "r²SCAN", "starting_structure": "a measured one from the Crystallography Open Database"}, "ground_state": {"method": "r²SCAN", "program": "our DFT code", "energy_above_hull_meV_per_atom": 700, "magnetic_order": "none"}, "notes_on_the_results": {"notes": ["Charges from +3 to −1 were calculated, in a supercell of 66 atoms whose images lie 9.7 Å apart. There, at one mean-value k-point, away from Γ, VASP relaxed 15 defect structures with PBEsol, and then, with r²SCAN, the best at each charge that the defect held. A relaxation stops, often at its first step in the second functional, once it is predicted to gain under 4 meV more in the first or 8 meV in the second, and that gain is counted. One that runs out of steps may have up to 50 meV left. The size correction (after Kumagai and Oba) uses a static permittivity of 4.1 to 9.9 by axis. Of two sites it is on the one that is lowest at a charge of +1, by 2.17 eV in PBEsol. Its other charges were started only there, and on another site its levels may differ.", "Aligned by the mean electrostatic potential, HSE06's valence-band top lies 0.18 eV below r²SCAN's, and its conduction-band bottom 0.31 eV above r²SCAN's, whose gap is 1.12 eV with the supercell's settings. Unless it is said below, a deep level stays put while those edges move, so its depth changes by that edge's shift.", "No positive state was found to be stable in the gap (though the crossing (+1/0) lies only 0.03 eV inside the valence band).", "At a charge of 0, with one unpaired electron and 57% of the atoms' spin on two O, one O atom nearby moves 1.3 Å, into the empty site, and then has 1 C at 1.34 Å and 1 O at 1.37 Å. At a charge of −1, one O atom nearby moves 1.2 Å, into the empty site, and then has 1 C at 1.34 Å and 1 O at 1.42 Å.", "By these energies the crystal can't form from N₂ and O₂ at 1000 K and 1 bar (−1.03 eV for N and −1.10 eV for O), so, of the growths that its competing phases allow, the one that needs the least of those gases is taken, whether or not it is the best. These energies put the crystal 696 meV per atom above its competing phases of other formulas, so it is taken as level with them, which narrows the chemical potentials' range or fixes them.", "At a charge of −1 the defect can capture a hole from the valence-band top, which frees 1.26 eV. The atoms then move, by 4.0 amu^½ Å in mass-weighted distance, and give 0.45 eV to phonons, so the emission peaks at 0.81 eV. Of that relaxation, 0.23 eV is the correction for the cell's size, mostly for the ions' polarisation beyond it. The motion and its forces are only those within the cell. By the forces that set off that motion, the phonons' mean energy is 94 meV, and so the Huang–Rhys factor is 4.8. That makes the band 0.49 eV wide at half its height in the cold, and 0.50 eV at 300 K. The two states' parabolas cross 0.36 eV up, which is the classical barrier to capture without light. Any error in HSE06's gap passes into these energies. Stiff modes rule the phonons' mean energy, and far softer ones the atoms' motion, so that Huang–Rhys factor can't be trusted. In our tests in GaN, this method's emission peaks were 0.15 to 0.9 eV too low.", "These numbers aren't settled, and are only for information. With the Fermi level at the valence-band top, the formation energy came out at 0.91 eV at a charge of +1.", "No growth is in equilibrium with so unstable a crystal. Its own atoms' chemical potentials are on average 0.70 eV higher than those that are used, and one element's may be many times that, which would shift the formation energies, but not the levels."]}, "run_times": {"this_property": ["Our DFT code, r²SCAN single point (22 atoms, 36 k-points): 13 s on 4 vCPUs (Intel Xeon).", "Our DFT code, HSE06 single point with band energies (22 atoms, 75 k-points, bands at 4 k-points): 3.3 min on 16 vCPUs (AMD EPYC).", "Our DFT code, r²SCAN single point with band energies (22 atoms, 75 k-points, bands at 4 k-points): 16 s on 4 vCPUs (Intel Xeon).", "Our DFT code, r²SCAN DFPT Γ-point phonons, permittivity and Born charges with their ground state (22 atoms, 90 k-points, further k-points of its own for the field's response): 1.7 min on 16 vCPUs (AMD EPYC).", "pydefect, finite-size charge corrections, 15 runs: 2 to 4 s each on 4 vCPUs, summing to 34 s.", "Its runs, timed or not, include those on the perfect crystal, and any on an element, but not those behind its hull of competing phases."]}}